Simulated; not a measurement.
{"material": "amorphous Al₈₄Ta₁₆ oxide", "family": "optical oxide films and glasses", "design": {"base": "Al", "second": "Ta", "second_percent": 16, "third": null, "third_percent": 0, "fourth": null, "fourth_percent": 0}, "nominal_atomic_percent": {"Al": 31.58, "O": 62.41, "Ta": 6.02}, "method": "One cell of this glass, which learned potentials quenched from the melt and DFT then relaxed. One cell's values scatter about the glass's. Springs kept the hot anions from pairing. So fast a quench leaves more disorder than a real glass has, and the composition may really crystallise or unmix. VASP then calculated the cells in r²SCAN+rVV10 at one k-point, without spin. A cell counts as relaxed if no force is over 0.15 eV/Å. A learned potential proposes how the ions follow a strain or a field, and directions in which it slides are pinned. That can leave one cell's modulus a fifth too high. The moduli are Voigt's averages, an upper bound. Neighbours are counted within 1.32 times the cation's usual distance to its three nearest anions, and their means are over the cations. The mean bond length averages each kind of bond's median. The formation energy is from the elements' crystals and molecules, whose runs had their own cutoff and k-meshes, with no correction. The electrons' responses are plain r²SCAN's. The spectrum is of independent electrons on a finer mesh, with the empty bands raised by HSE06's shift. Tauc's line is fitted where α is 30,000 to 200,000 per cm, and no gap is given where it ends well below the cells' lowest transitions. The index is at 633 nm, from ε∞ in a finite field, with that spectrum's dispersion.", "check_against_measurements": {"summary": "Against measurements on dense films and bulk glasses of oxides and oxynitrides, this method's mean error, and its root-mean-square error in a change, were: density 1% low and 5% (45 cases); Young's modulus 18% low and 21% (29 cases); index 1% high and 3% (34 cases); dielectric constant κ 3% low and 37% (76 cases); Tauc gap 13% low and 23% (31 cases, and 1 with no value). Over amorphous materials of all sorts, they were 1% high and 2% for 50 bond lengths, and 1% high and 13% for 53 coordination numbers. No formation energy or thermal conductivity was compared.", "properties": {"density": {"bar": "met", "least_change_taken_as_resolved": "12%"}, "Young's modulus": {"bar": "missed, with an error in a change of 21% (23% among films), against a bar of 11% and 64% for predicting no change", "least_change_taken_as_resolved": "26%"}, "refractive index": {"bar": "missed, with an error in a change of 4.1% among films, against a bar of 3.5% and 19% for predicting no change", "least_change_taken_as_resolved": "7%"}, "dielectric constant κ": {"bar": "missed, with an error in a change of 37% (45% among films), against a bar of 15% and 90% for predicting no change", "least_change_taken_as_resolved": "57%"}, "Tauc gap": {"bar": "missed, with an error in a change of 23%, against a bar of 9% and 39% for predicting no change", "least_change_taken_as_resolved": "26%"}, "mean bond length": {"bar": "missed, with an error in a change of 2.7% among films, against a bar of 2% and 22% for predicting no change", "least_change_taken_as_resolved": "4%"}, "mean coordination number": {"bar": "missed, with an error in a change of 13% (15% among films), against a bar of 10% and 69% for predicting no change", "least_change_taken_as_resolved": "17%"}}}, "atoms_in_the_cell": {"Al": 32, "O": 63, "Ta": 6}, "density_g_per_cm3": 4.46, "youngs_modulus_gpa": 173.93, "mean_coordination": 5.0, "mean_bond_length_angstrom": 1.868, "formation_energy_ev_per_atom": -3.205, "static_dielectric_constant": 10.511, "refractive_index": 1.789, "tauc_gap_ev": 5.202, "bulk_modulus_gpa": 125.804, "shear_modulus_gpa": 68.499, "electronic_dielectric_constant": 3.131, "hse06_gap_between_levels_at_gamma_ev": 5.043, "failures": [], "structure_from_the_learned_potential": {"cubic_cell_side_angstrom": 10.321, "positions_angstrom": {"Al": [[6.366, 4.763, 1.932], [9.074, 0.568, 2.643], [7.202, 7.933, 7.334], [9.281, 1.628, 5.68], [4.291, 6.198, 7.669], [5.85, 3.988, 4.848], [8.558, 3.163, 8.406], [2.645, 3.728, 0.568], [1.9, 7.428, 9.446], [0.985, 6.71, 3.885], [2.882, 9.179, 1.15], [7.244, 2.234, 0.678], [6.312, 6.65, 5.265], [0.02, 8.705, 1.609], [4.458, 2.241, 2.381], [1.319, 2.001, 7.251], [9.028, 6.43, 9.743], [8.532, 4.344, 4.467], [9.017, 6.18, 2.513], [3.621, 3.367, 6.726], [3.718, 7.951, 4.751], [0.891, 9.863, 8.999], [3.349, 1.343, 9.031], [1.662, 7.541, 6.652], [9.897, 3.927, 0.544], [4.309, 6.323, 0.529], [3.688, 5.25, 3.342], [6.854, 1.275, 3.838], [5.381, 0.215, 0.103], [4.08, 1.117, 5.187], [5.381, 4.021, 9.162], [8.216, 8.873, 4.228]], "O": [[2.805, 6.845, 3.649], [8.355, 0.503, 4.681], [2.745, 2.595, 1.968], [7.841, 1.804, 2.332], [9.89, 3.114, 4.815], [8.789, 2.772, 10.165], [3.199, 1.635, 7.084], [1.146, 4.037, 9.995], [9.009, 5.415, 0.859], [1.084, 8.21, 5.069], [0.337, 7.081, 2.285], [3.336, 5.146, 1.418], [10.24, 3.075, 7.721], [9.332, 10.208, 1.036], [4.704, 4.463, 7.455], [2.403, 1.547, 4.392], [7.74, 7.965, 5.662], [1.693, 8.609, 8.044], [9.826, 5.672, 4.093], [5.643, 6.419, 1.734], [0.415, 6.528, 9.366], [7.798, 4.785, 2.883], [7.208, 0.775, 9.88], [6.39, 3.898, 0.423], [5.433, 7.941, 4.285], [3.764, 3.058, 9.624], [2.284, 4.39, 4.028], [6.286, 8.991, 0.509], [7.199, 2.839, 4.672], [0.257, 3.589, 2.104], [4.946, 5.542, 4.638], [7.058, 9.555, 7.975], [8.985, 7.915, 0.588], [3.534, 0.153, 0.144], [5.052, 1.182, 3.643], [5.793, 6.981, 6.987], [1.568, 1.132, 8.845], [8.31, 1.746, 7.149], [7.98, 7.498, 8.815], [6.659, 2.974, 8.368], [0.534, 0.832, 6.053], [4.32, 8.967, 2.213], [0.597, 6.141, 6.663], [7.046, 9.799, 3.098], [3.218, 9.693, 4.958], [9.061, 4.935, 8.591], [3.29, 7.674, 0.208], [2.594, 6.049, 8.457], [5.054, 5.813, 9.388], [1.975, 3.768, 6.999], [4.485, 2.952, 5.317], [1.223, 8.934, 0.18], [3.366, 7.202, 6.335], [7.791, 7.438, 3.058], [7.257, 5.142, 5.453], [0.312, 1.174, 3.246], [1.761, 9.451, 2.544], [5.001, 0.792, 8.74], [9.537, 9.842, 8.671], [9.742, 9.268, 3.384], [5.514, 1.624, 1.128], [5.669, 0.715, 6.077], [5.115, 3.873, 2.892]], "Ta": [[1.368, 10.1, 4.276], [6.556, 1.034, 7.636], [1.193, 2.956, 3.541], [0.744, 4.938, 8.078], [6.031, 8.321, 2.391], [8.202, 9.342, 9.84]]}}, "structure_relaxed_by_dft": {"cubic_cell_side_angstrom": 10.326, "positions_angstrom": {"Al": [[6.37, 4.759, 1.935], [9.077, 0.574, 2.646], [7.205, 7.935, 7.34], [9.279, 1.629, 5.683], [4.291, 6.204, 7.671], [5.856, 3.987, 4.846], [8.551, 3.172, 8.404], [2.646, 3.725, 0.571], [1.896, 7.431, 9.452], [0.985, 6.71, 3.901], [2.884, 9.183, 1.153], [7.244, 2.24, 0.676], [6.318, 6.646, 5.274], [0.017, 8.705, 1.612], [4.459, 2.237, 2.379], [1.314, 2.007, 7.251], [9.028, 6.438, 9.756], [8.536, 4.343, 4.477], [9.027, 6.173, 2.52], [3.621, 3.368, 6.719], [3.728, 7.958, 4.742], [0.9, 9.872, 9.005], [3.35, 1.351, 9.035], [1.672, 7.546, 6.656], [9.907, 3.926, 0.54], [4.309, 6.324, 0.535], [3.691, 5.25, 3.346], [6.854, 1.271, 3.836], [5.385, 0.224, 0.094], [4.08, 1.117, 5.19], [5.38, 4.032, 9.161], [8.218, 8.878, 4.231]], "O": [[2.807, 6.842, 3.659], [8.364, 0.509, 4.673], [2.747, 2.587, 1.963], [7.842, 1.804, 2.328], [9.887, 3.11, 4.822], [8.792, 2.776, 10.163], [3.195, 1.633, 7.074], [1.151, 4.044, 9.998], [9.022, 5.413, 0.863], [1.086, 8.215, 5.072], [0.334, 7.09, 2.302], [3.344, 5.14, 1.426], [10.234, 3.085, 7.714], [9.322, 10.204, 1.04], [4.695, 4.468, 7.457], [2.402, 1.544, 4.391], [7.745, 7.974, 5.67], [1.699, 8.616, 8.05], [9.841, 5.652, 4.092], [5.65, 6.416, 1.733], [0.408, 6.538, 9.362], [7.798, 4.79, 2.893], [7.208, 0.782, 9.88], [6.395, 3.903, 0.422], [5.447, 7.943, 4.295], [3.766, 3.065, 9.633], [2.3, 4.38, 4.038], [6.28, 9.0, 0.508], [7.204, 2.835, 4.669], [0.255, 3.595, 2.103], [4.956, 5.543, 4.631], [7.055, 9.552, 7.994], [8.988, 7.915, 0.59], [3.538, 0.147, 0.139], [5.053, 1.179, 3.642], [5.797, 6.983, 6.996], [1.57, 1.142, 8.848], [8.314, 1.744, 7.155], [7.985, 7.505, 8.823], [6.66, 2.985, 8.367], [0.529, 0.835, 6.05], [4.313, 8.955, 2.228], [0.612, 6.142, 6.648], [7.048, 9.804, 3.102], [3.22, 9.696, 4.958], [9.063, 4.942, 8.602], [3.274, 7.666, 0.229], [2.592, 6.063, 8.457], [5.053, 5.82, 9.394], [1.977, 3.768, 7.011], [4.495, 2.947, 5.319], [1.221, 8.941, 0.181], [3.373, 7.211, 6.329], [7.803, 7.444, 3.064], [7.261, 5.138, 5.465], [0.318, 1.181, 3.236], [1.765, 9.456, 2.539], [5.001, 0.808, 8.737], [9.55, 9.849, 8.672], [9.748, 9.278, 3.385], [5.518, 1.627, 1.127], [5.667, 0.706, 6.08], [5.118, 3.865, 2.891]], "Ta": [[1.365, 10.104, 4.276], [6.56, 1.037, 7.639], [1.19, 2.962, 3.546], [0.74, 4.944, 8.078], [6.038, 8.319, 2.39], [8.207, 9.35, 9.841]]}}, "run_times": ["melt and quench on the learned potential PET-MAD-S 1.6 (with VASP's single points, to correct its pressure), 6 runs (101 atoms): 4,633 to 6,693 s each on 4 vCPUs (AMD EPYC).", "r²SCAN+rVV10 relaxation in VASP, 6 runs (101 atoms): 295 to 551 s each on 16 vCPUs (AMD EPYC).", "r²SCAN response to a field in VASP, 4 runs (101 atoms): 773 to 1,557 s each on 16 vCPUs (AMD EPYC, Intel Xeon).", "r²SCAN+rVV10 force constants in VASP, 4 runs (101 atoms): 485 to 791 s each on 16 vCPUs (AMD EPYC).", "r²SCAN+rVV10 elastic constants in VASP, 6 runs (101 atoms): 489 to 1,296 s each on 16 vCPUs (AMD EPYC, Intel Xeon).", "HSE06 levels in VASP, 4 runs (101 atoms): 134 to 227 s each on 16 vCPUs (AMD EPYC, Intel Xeon).", "r²SCAN optical spectrum in VASP, 4 runs (101 atoms): 430 to 636 s each on 16 vCPUs (AMD EPYC)."]}